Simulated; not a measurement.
{"material": "TiN(001) on RuO₂(110) (rutile structure)", "family": "metal films on ceramics with which they would react", "design": {"metal": "TiN(001)", "substrate": "RuO2(110)"}, "interface": "TiN(001) on RuO₂(110) (rutile structure)", "metal_structure": "rock salt", "model": "A clean film on a clean face, at 0 K. It is strained to a common cell with at least six of its atoms to a layer, and never to a smaller one or a multiple of that, even where the two lattices match, so it usually meets the face at many different sites. The work of adhesion is the work to part them, or twice the metal's surface energy if that is less. The contact angle follows from it by the Young–Dupré equation.", "method": "r²SCAN+rVV10 with PAW at 450 eV, in the DFT code. The learned potential PET-MAD searched for the face's reconstruction and the film's placing, and DFT relaxed the lowest that it found, with the ceramic's lower half held and the film's outer layers rigid. There is no dipole correction. Each material's crystal and surface energy, and an insulator's band edges, were calculated once beforehand, and aren't among this design's timed runs.", "check_against_measurements": {"summary": "This method failed its check. On 45 pairs that would react, changes in the work of adhesion were 1.3 J/m² from those of liquid drops, mostly read at second hand, where 0.45 was allowed and predicting none gives 0.94. Under half of the large changes had the right sign. The drops' works were divided by 0.78, for temperature. A real drop lies on the products of its reaction, while this film lies on the unreacted crystal. The angle was not scored, and the height and any barrier are unchecked.", "properties": {}}, "warnings": ["The film is perfectly ordered, and none of its elements is let gather at a face. Its contact angle is only formal."], "caution": "Some of these results are doubtful; see the notes after them.", "work_of_adhesion_J_per_m2": 2.5, "work_to_part_J_per_m2": 2.5, "work_to_part_before_sides_relax_J_per_m2": 4.48, "work_to_part_by_PET_MAD_J_per_m2": 1.57, "given_back_as_sides_relax_J_per_m2": {"film": 1.38, "ceramic": 0.59}, "contact_angle_degrees": 66, "metal_surface_energy_J_per_m2": 1.78, "ceramic_surface_energy_mean_of_both_faces_J_per_m2": 1.71, "first_layer_above_highest_ceramic_atom_angstrom": 1.73, "first_layer_to_nearest_ceramic_atom": {"N–O": {"least_angstrom": 2.43, "mean_angstrom": 2.69, "film_atoms": 9, "film_atoms_near_the_least": 6, "near_means_within_angstrom": 0.35}, "N–Ru": {"least_angstrom": 2.97, "mean_angstrom": 3.34, "film_atoms": 9, "film_atoms_near_the_least": 3, "near_means_within_angstrom": 0.35}, "Ti–O": {"least_angstrom": 1.84, "mean_angstrom": 2.41, "film_atoms": 9, "film_atoms_near_the_least": 6, "near_means_within_angstrom": 0.35}, "Ti–Ru": {"least_angstrom": 2.73, "mean_angstrom": 3.15, "film_atoms": 9, "film_atoms_near_the_least": 2, "near_means_within_angstrom": 0.35}}, "in_the_top_angstrom_of_a_cell_of_the_bare_face": "1 O", "area_angstrom2": 78.4, "film_principal_strains": [-0.0032, -0.0205], "angle_as_laid_between_film_shortest_in_plane_bond_and_face_shortest_repeat_degrees": 0.0, "k_mesh": [3, 3, 1], "crystals": ["RuO₂ is indexed in P42/mnm, with a = 4.467 Å, c = 3.104 Å, as DFT relaxed it. It started from the Crystallography Open Database's entry 9007541, which PET-MAD relaxed first."], "structure_relaxed_by_PET_MAD": {"cell_angstrom": [[-6.317, 6.208, 0.0], [-6.317, -6.208, 0.0], [0.0, 0.0, 28.11]], "elements": ["O", "O", "O", "O", "Ru", "Ru", "Ru", "Ru", "Ru", "Ru", "Ru", "Ru", "O", "O", "O", "O", "O", "O", "O", "O", "O", "O", "O", "O", "O", "O", "O", "O", "Ru", "Ru", "Ru", "Ru", "Ru", "Ru", "Ru", "Ru", "O", "O", "O", "O", "O", "O", "O", "O", "O", "O", "O", "O", "O", "O", "O", "O", "Ru", "Ru", "Ru", "Ru", "Ru", "Ru", "Ru", "Ru", "O", "O", "O", "O", "O", "O", "O", "O", "O", "O", "O", "O", "Ti", "Ti", "Ti", "Ti", "Ti", "Ti", "Ti", "Ti", "Ti", "N", "N", "N", "N", "N", "N", "N", "N", "N", "Ti", "Ti", "Ti", "Ti", "Ti", "Ti", "Ti", "Ti", "Ti", "N", "N", "N", "N", "N", "N", "N", "N", "N", "Ti", "Ti", "Ti", "Ti", "Ti", "Ti", "Ti", "Ti", "Ti", "N", "N", "N", "N", "N", "N", "N", "N", "N", "Ti", "Ti", "Ti", "Ti", "Ti", "Ti", "Ti", "Ti", "Ti", "N", "N", "N", "N", "N", "N", "N", "N", "N"], "positions_angstrom": [[-3.16, 3.102, 5.5], [-3.16, -0.001, 5.5], [-9.477, -0.001, 5.5], [-9.477, 3.102, 5.5], [-6.318, -3.105, 6.749], [-6.318, 6.206, 6.749], [-6.318, -0.002, 6.749], [-6.318, 3.102, 6.749], [-9.477, -1.553, 6.582], [-3.16, 1.551, 6.582], [-9.477, 1.551, 6.582], [-3.16, -1.553, 6.582], [-5.114, 4.654, 6.62], [-5.114, 1.55, 6.62], [-5.114, -4.657, 6.62], [-5.114, -1.553, 6.62], [-7.522, -1.554, 6.62], [-7.522, -4.658, 6.62], [-7.522, 1.55, 6.62], [-7.522, 4.654, 6.62], [-3.159, 3.103, 7.896], [-3.159, -0.001, 7.896], [-9.477, -0.001, 7.896], [-3.159, -3.104, 7.896], [-6.317, -3.104, 8.608], [-0.0, -0.0, 8.608], [-6.317, -0.0, 8.608], [-6.317, 3.104, 8.608], [-3.159, 3.104, 9.824], [-3.159, -0.0, 9.824], [-9.476, -0.0, 9.824], [-3.159, -3.104, 9.824], [-6.317, -1.552, 9.824], [-6.317, -4.656, 9.824], [-6.317, 1.552, 9.824], [-6.317, 4.656, 9.824], [-8.246, -1.552, 9.824], [-1.929, 1.552, 9.824], [-8.246, 1.552, 9.824], [-1.929, -1.552, 9.824], [-10.705, -1.552, 9.824], [-4.388, 1.552, 9.824], [-10.705, 1.552, 9.824], [-4.388, -1.552, 9.824], [-6.32, -3.134, 11.076], [-0.005, 0.031, 11.072], [-6.315, -0.014, 11.041], [-6.318, 3.114, 11.034], [-3.192, 3.085, 11.775], [-3.175, 0.017, 11.786], [-9.422, 0.002, 11.771], [-3.113, -3.112, 11.776], [-6.287, -3.197, 12.994], [0.023, 0.09, 12.989], [-6.321, -0.068, 12.912], [-6.321, 3.156, 12.901], [-9.477, -1.557, 12.97], [-3.316, 1.559, 13.03], [-9.347, 1.546, 12.995], [-3.132, -1.554, 12.98], [-5.108, 4.74, 12.981], [-5.191, 1.543, 12.969], [-4.972, -4.66, 13.259], [-5.092, -1.634, 13.028], [-7.52, -1.649, 13.038], [-7.646, -4.659, 13.579], [-7.462, 1.545, 12.97], [-7.51, 4.738, 13.022], [-3.618, 3.154, 14.298], [-3.456, -0.024, 14.339], [-9.106, -0.048, 14.276], [-9.074, 3.128, 14.276], [-16.895, -0.573, 16.104], [-14.84, 1.339, 15.442], [-19.065, -2.682, 16.341], [-14.876, -2.73, 15.994], [-12.714, -0.632, 16.346], [-16.97, -4.751, 16.315], [-19.035, 1.463, 16.346], [-16.844, 3.472, 16.052], [-21.19, -0.543, 15.963], [-16.915, 1.465, 16.294], [-14.756, 3.527, 16.286], [-19.035, -0.588, 16.113], [-14.754, -0.617, 16.298], [-12.758, 1.445, 16.184], [-16.977, -2.66, 16.285], [-12.712, -2.702, 16.131], [-10.646, -0.642, 16.288], [-14.82, -4.74, 16.332], [-19.042, -0.61, 18.37], [-16.878, 1.46, 18.367], [-14.831, 3.508, 18.357], [-16.914, -2.66, 18.374], [-14.829, -0.593, 18.364], [-12.769, 1.455, 18.362], [-14.829, -4.751, 18.387], [-12.719, -2.685, 18.378], [-10.588, -0.638, 18.377], [-16.92, -0.603, 18.299], [-14.825, 1.457, 18.393], [-19.039, -2.682, 18.341], [-14.822, -2.677, 18.331], [-12.716, -0.617, 18.345], [-16.94, -4.752, 18.329], [-19.026, 1.456, 18.338], [-16.918, 3.518, 18.322], [-21.137, -0.615, 18.322], [-16.926, -0.612, 20.497], [-14.82, 1.457, 20.497], [-19.032, -2.682, 20.497], [-14.82, -2.682, 20.497], [-12.714, -0.612, 20.497], [-16.926, -4.751, 20.497], [-19.032, 1.457, 20.497], [-16.926, 3.526, 20.497], [-21.138, -0.612, 20.497], [-16.926, 1.457, 20.497], [-14.82, 3.526, 20.497], [-19.032, -0.612, 20.497], [-14.82, -0.612, 20.497], [-12.714, 1.457, 20.497], [-16.926, -2.682, 20.497], [-12.714, -2.682, 20.497], [-10.609, -0.612, 20.497], [-14.82, -4.751, 20.497], [-19.032, -0.612, 22.61], [-16.926, 1.457, 22.61], [-14.82, 3.526, 22.61], [-16.926, -2.682, 22.61], [-14.82, -0.612, 22.61], [-12.714, 1.457, 22.61], [-14.82, -4.751, 22.61], [-12.714, -2.682, 22.61], [-10.609, -0.612, 22.61], [-16.926, -0.612, 22.61], [-14.82, 1.457, 22.61], [-19.032, -2.682, 22.61], [-14.82, -2.682, 22.61], [-12.714, -0.612, 22.61], [-16.926, -4.751, 22.61], [-19.032, 1.457, 22.61], [-16.926, 3.526, 22.61], [-21.138, -0.612, 22.61]]}, "structure_relaxed_by_DFT": {"cell_angstrom": [[-6.317, 6.208, 0.0], [-6.317, -6.208, 0.0], [0.0, 0.0, 28.11]], "elements": ["O", "O", "O", "O", "Ru", "Ru", "Ru", "Ru", "Ru", "Ru", "Ru", "Ru", "O", "O", "O", "O", "O", "O", "O", "O", "O", "O", "O", "O", "O", "O", "O", "O", "Ru", "Ru", "Ru", "Ru", "Ru", "Ru", "Ru", "Ru", "O", "O", "O", "O", "O", "O", "O", "O", "O", "O", "O", "O", "O", "O", "O", "O", "Ru", "Ru", "Ru", "Ru", "Ru", "Ru", "Ru", "Ru", "O", "O", "O", "O", "O", "O", "O", "O", "O", "O", "O", "O", "Ti", "Ti", "Ti", "Ti", "Ti", "Ti", "Ti", "Ti", "Ti", "N", "N", "N", "N", "N", "N", "N", "N", "N", "Ti", "Ti", "Ti", "Ti", "Ti", "Ti", "Ti", "Ti", "Ti", "N", "N", "N", "N", "N", "N", "N", "N", "N", "Ti", "Ti", "Ti", "Ti", "Ti", "Ti", "Ti", "Ti", "Ti", "N", "N", "N", "N", "N", "N", "N", "N", "N", "Ti", "Ti", "Ti", "Ti", "Ti", "Ti", "Ti", "Ti", "Ti", "N", "N", "N", "N", "N", "N", "N", "N", "N"], "positions_angstrom": [[-3.16, 3.102, 5.5], [-3.16, -0.001, 5.5], [-9.477, -0.001, 5.5], [-9.477, 3.102, 5.5], [-6.318, -3.105, 6.749], [-6.318, 6.206, 6.749], [-6.318, -0.002, 6.749], [-6.318, 3.102, 6.749], [-9.477, -1.553, 6.582], [-3.16, 1.551, 6.582], [-9.477, 1.551, 6.582], [-3.16, -1.553, 6.582], [-5.114, 4.654, 6.62], [-5.114, 1.55, 6.62], [-5.114, -4.657, 6.62], [-5.114, -1.553, 6.62], [-7.522, -1.554, 6.62], [-7.522, -4.658, 6.62], [-7.522, 1.55, 6.62], [-7.522, 4.654, 6.62], [-3.159, 3.103, 7.896], [-3.159, -0.001, 7.896], [-9.477, -0.001, 7.896], [-3.159, -3.104, 7.896], [-6.317, -3.104, 8.608], [-0.0, -0.0, 8.608], [-6.317, -0.0, 8.608], [-6.317, 3.104, 8.608], [-3.159, 3.104, 9.824], [-3.159, 0.0, 9.824], [-9.476, 0.0, 9.824], [-3.159, -3.104, 9.824], [-6.317, -1.552, 9.824], [-6.317, -4.656, 9.824], [-6.317, 1.552, 9.824], [-6.317, 4.656, 9.824], [-8.246, -1.552, 9.824], [-1.929, 1.552, 9.824], [-8.246, 1.552, 9.824], [-1.929, -1.552, 9.824], [-10.705, -1.552, 9.824], [-4.388, 1.552, 9.824], [-10.705, 1.552, 9.824], [-4.388, -1.552, 9.824], [-6.316, -3.096, 11.051], [0.0, 0.004, 11.052], [-6.318, -0.008, 11.057], [-6.318, 3.107, 11.046], [-3.2, 3.104, 11.734], [-3.197, 0.007, 11.743], [-9.45, 0.008, 11.743], [-3.129, -3.105, 11.735], [-6.328, -3.246, 13.007], [-0.01, 0.134, 13.001], [-6.324, -0.095, 12.959], [-6.324, 3.166, 12.937], [-9.51, -1.55, 12.944], [-3.324, 1.563, 12.926], [-9.324, 1.563, 12.928], [-3.141, -1.55, 12.944], [-5.125, 4.758, 12.985], [-5.189, 1.532, 12.966], [-4.97, -4.657, 13.569], [-5.1, -1.665, 13.04], [-7.553, -1.663, 13.034], [-7.68, -4.657, 13.582], [-7.458, 1.533, 12.963], [-7.528, 4.756, 12.978], [-3.586, 3.11, 14.17], [-3.388, 0.014, 14.219], [-9.262, 0.013, 14.22], [-9.062, 3.111, 14.17], [-16.833, -0.631, 15.872], [-14.763, 1.296, 15.385], [-18.958, -2.756, 16.067], [-14.797, -2.773, 15.884], [-12.642, -0.7, 16.078], [-16.831, -4.915, 15.374], [-18.96, 1.409, 16.079], [-16.805, 3.435, 15.885], [-21.085, -0.632, 15.875], [-16.855, 1.408, 16.149], [-14.684, 3.456, 16.126], [-18.958, -0.661, 15.872], [-14.691, -0.688, 16.134], [-12.64, 1.379, 16.009], [-16.916, -2.751, 16.125], [-12.642, -2.759, 15.911], [-10.593, -0.687, 16.132], [-14.747, -4.8, 16.148], [-18.96, -0.669, 18.118], [-16.816, 1.396, 18.156], [-14.755, 3.441, 18.129], [-16.846, -2.766, 18.129], [-14.762, -0.658, 18.15], [-12.642, 1.39, 18.094], [-14.786, -4.812, 18.156], [-12.643, -2.752, 18.143], [-10.521, -0.658, 18.15], [-16.864, -0.677, 18.096], [-14.736, 1.391, 18.169], [-18.959, -2.744, 18.118], [-14.743, -2.743, 18.126], [-12.642, -0.678, 18.12], [-16.866, -4.816, 18.173], [-18.96, 1.393, 18.102], [-16.858, 3.465, 18.126], [-21.055, -0.676, 18.096], [-16.854, -0.676, 20.276], [-14.748, 1.394, 20.276], [-18.96, -2.745, 20.276], [-14.748, -2.745, 20.276], [-12.642, -0.676, 20.276], [-16.854, -4.814, 20.276], [-18.96, 1.394, 20.276], [-16.854, 3.463, 20.276], [-21.065, -0.676, 20.276], [-16.854, 1.394, 20.276], [-14.748, 3.463, 20.276], [-18.96, -0.676, 20.276], [-14.748, -0.676, 20.276], [-12.642, 1.394, 20.276], [-16.854, -2.745, 20.276], [-12.642, -2.745, 20.276], [-10.536, -0.676, 20.276], [-14.748, -4.814, 20.276], [-18.96, -0.676, 22.388], [-16.854, 1.394, 22.388], [-14.748, 3.463, 22.388], [-16.854, -2.745, 22.388], [-14.748, -0.676, 22.388], [-12.642, 1.394, 22.388], [-14.748, -4.814, 22.388], [-12.642, -2.745, 22.388], [-10.536, -0.676, 22.388], [-16.854, -0.676, 22.388], [-14.748, 1.394, 22.388], [-18.96, -2.745, 22.388], [-14.748, -2.745, 22.388], [-12.642, -0.676, 22.388], [-16.854, -4.814, 22.388], [-18.96, 1.394, 22.388], [-16.854, 3.463, 22.388], [-21.065, -0.676, 22.388]]}, "notes_on_the_results": {"known_limit": "There is no Hubbard U, and no spin unless the metal is a magnet, so the oxide's metal ions at the cut face may be poorly described. ", "warnings": ["The first layer has been pulled out of shape. For 2 of its 9 Ti, the nearest atom of the film's other layers is 2.79 to 2.80 Å away, against 2.11 Å as it was laid. Parting the film just behind that layer wasn't calculated.", "By PET-MAD's energies of known phases, these two would react, by 0.51 eV an atom. This is their contact before any new phase has grown."]}, "run_times": ["search of a film's placings with PET-MAD (144 atoms): 118 s on 16 vCPUs (AMD EPYC).", "r²SCAN+rVV10 relaxation of a slab, 5 runs (72 to 144 atoms): 59 to 3,066 s each on 16 vCPUs (AMD EPYC, Intel Xeon)."]}